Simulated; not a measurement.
{"formula": "Sr2CdWO6", "space_group": "P2_1/c", "property": "Seebeck coefficient against doping and temperature", "of": {"carriers": "electrons"}, "method": {"name": "Boltzmann equation at a constant relaxation time, on r²SCAN's bands with spin–orbit coupling", "program": "The DFT code and BoltzTraP2 26.3.1", "known_error": "In our only tests with gaps over 1 eV in r²SCAN, on three oxides and TiCoSb, whose gaps reach 2.2 eV, it fell short of all 14 measured coefficients, typically by a third. Our checks add no k-points between the lines that a note describes, so a value can occasionally be off by several times what they show, above all where many bands cross near an edge, as in a supercell."}, "notes": ["Each mass is that of one parabolic band with as many electrons and the same conductivity or Seebeck coefficient.", "The values without an axis are for grains of all orientations side by side. In so low a symmetry the axes are the conductivity's principal ones, which are found anew at each doping and temperature.", "While one sign of carrier conducts, the coefficient depends on how the relaxation time changes with energy, and not on its length. The second set of values has scattering in proportion to the density of states, which in doped crystals missed measurements by more, nearly always falling short, and sometimes had the wrong sign.", "Doping only moves the Fermi level in the static crystal's bands, which is crude at 10²¹ per cm³. Phonon drag and polarons are left out, and whether the crystal can be so doped or so heated isn't calculated.", "The remaining notes are on the crystal's structure and ground state.", "In a wide-gap oxide of Ti, V, Nb, Ta, Mo or W, the gap in r²SCAN is typically 0 to 15% below the measured edge of absorption, by our tests.", "With spin–orbit coupling a gap in r²SCAN is usually too narrow, so it needn't be nearer the real one than the gap without."], "caution": "Some of these results are doubtful; see the notes after them.", "structure": {"cell": {"a": 5.734, "b": 5.853, "c": 9.958, "beta": 125.19}, "sites": [["Sr", "4e", 0.2394, 0.0436, 0.7486], ["Cd", "2a", 0, 0, 0], ["W", "2d", 0.5, 0, 0.5], ["O", "4e", 0.1907, 0.187, 0.4609], ["O", "4e", 0.2702, 0.7314, 0.4531], ["O", "4e", 0.3536, 0.0266, 0.2718]], "relaxed_in": "r²SCAN", "starting_structure": "a calculated one from the Materials Project"}, "values": {"net_doping_per_cm3": [1e+18, 1e+19, 1e+20, 1e+21], "seebeck_coefficient_microvolt_per_K": {"300 K": [-638, -441, -259, -122], "600 K": [-763, -564, -368, -180], "900 K": [-807, -608, -410, -214]}, "seebeck_coefficient_with_scattering_by_density_of_states_microvolt_per_K": {"300 K": [-526, -328, -141, -3], "600 K": [-660, -462, -266, -84], "900 K": [-729, -531, -333, -141]}, "seebeck_coefficient_by_axis_microvolt_per_K": {"best conducting": {"300 K": [-632, -435, -252, -112], "600 K": [-755, -556, -360, -172], "900 K": [-800, -602, -404, -208]}, "second": {"300 K": [-639, -442, -259, -119], "600 K": [-758, -560, -363, -174], "900 K": [-801, -603, -404, -208]}, "third": {"300 K": [-650, -454, -276, -157], "600 K": [-790, -592, -396, -208], "900 K": [-829, -630, -432, -235]}}, "conductivity_over_relaxation_time_1e18_per_ohm_m_s": {"300 K": [0.01, 0.1, 0.95, 6.5], "600 K": [0.0048, 0.048, 0.47, 3.9], "900 K": [0.0029, 0.029, 0.29, 2.6]}, "conductivity_over_relaxation_time_by_axis_1e18_per_ohm_m_s": {"best conducting": {"300 K": [0.014, 0.14, 1.3, 8.4], "600 K": [0.0062, 0.062, 0.6, 4.9], "900 K": [0.0036, 0.036, 0.36, 3.2]}, "second": {"300 K": [0.012, 0.12, 1.1, 7.8], "600 K": [0.0056, 0.056, 0.55, 4.5], "900 K": [0.0033, 0.033, 0.33, 2.9]}, "third": {"300 K": [0.0048, 0.048, 0.44, 3.4], "600 K": [0.0027, 0.027, 0.27, 2.4], "900 K": [0.0019, 0.019, 0.19, 1.7]}}, "fermi_level_above_the_conduction_band_bottom_eV": {"300 K": [-0.12, -0.06, 0.0, 0.08], "600 K": [-0.34, -0.22, -0.1, 0.03], "900 K": [-0.58, -0.4, -0.22, -0.03]}, "conductivity_mass_in_electron_masses": {"300 K": [2.7, 2.7, 3.0, 4.3], "600 K": [5.8, 5.8, 6.0, 7.2], "900 K": [9.6, 9.6, 9.7, 11]}, "seebeck_mass_in_electron_masses": {"300 K": [3.1, 3.1, 3.4, 4.6], "600 K": [4.0, 4.0, 4.0, 4.0], "900 K": [3.8, 3.8, 3.8, 3.6]}, "highest_power_factor_over_relaxation_time_1e10_W_per_m_K2_s": {"300 K": 10, "600 K": 13, "900 K": 12}, "doping_at_that_power_factor_per_cm3": {"300 K": 7e+20, "600 K": 9e+20, "900 K": 1e+21}, "seebeck_coefficient_at_that_power_factor_microvolt_per_K": {"300 K": -139, "600 K": -189, "900 K": -214}, "gap_of_these_bands_eV": 3.53}, "ground_state": {"method": "r²SCAN", "program": "dft", "energy_above_hull_meV_per_atom": 0, "magnetic_order": "none"}, "notes_on_the_results": {"notes": ["The bands have a gap of 3.53 eV, against a gap of 3.66 eV without spin–orbit coupling.", "Within 0.3 eV of their bottom, the conduction bands have minima at Γ (one valley), at the zone-boundary point k = (0.5, 0, −1) (one valley, 0.06 eV higher), at the zone-boundary point k = (0.5, 0.5, −0.5) (one valley, shared by 2 bands, 0.08 eV higher), at the zone-boundary point k = (0.5, 0, −1) (one valley, 0.10 eV higher) and further off at other points. Here k is in the reciprocal axes of the conventional cell. Valleys with a barrier of under 15 meV between them count as one. Where two bands cross, the interpolation can make the crossing look like a valley.", "The sums count the calculated bands' states within 1.2 eV of the band edges, with BoltzTraP2's limit on the Fermi function's argument (fd._FD_XMAX) set to 60. For the second set, our script finds the mean squared velocity at each energy in bins of 0.005 meV, on up to eight randomly shifted k-meshes.", "BoltzTraP2 interpolated the bands from 672 k-points that symmetry leaves distinct, and misses further points near the edges by about 1 meV. The crystal's lattice planes lie up to 8.1 Å apart, so each k-point near a band edge was put on a line of 12 across the zone, at right angles to those planes. As a check, the sums were repeated with lines of half as many, and with a Fourier series that is smoother from one line to the next, each time with other random shifts. That changes the given tables of Seebeck coefficients and conductivities by 1% or less, with a coefficient's size taken as at least 86 μV/K and at most 500.", "The highest power factor is sought among the dopings of 10¹⁷ to 10²¹ per cm³ that give the coefficient the carriers' own sign, and leave the Fermi level within 0.5 eV of the gap. At 900 K it is still rising at one of those limits."]}, "run_times": {"this_property": ["r²SCAN+SOC single point with band energies, 4 runs (20 atoms, 36 k-points): from 19 s (bands at 13 k-points) to 73 s (bands at 122 k-points) on 16 vCPUs (AMD EPYC), summing to 3.1 min.", "r²SCAN+SOC single point with band energies, 2 runs (20 atoms, 36 k-points, bands at 206 k-points): 3.2 to 5.0 min each on 16 vCPUs (Intel Xeon).", "BoltzTraP2, band interpolation and Boltzmann transport, 3 runs (20 atoms, 20 bands): from 22 s (351 irreducible k-points) to 23 s (672 irreducible k-points) on 4 vCPUs (AMD EPYC), summing to 68 s.", "BoltzTraP2, band interpolation and search for valleys (20 atoms, 20 bands, 266 irreducible k-points): 3 s on 4 vCPUs (AMD EPYC).", "Together these used 3.1 vCPU-hours."]}}